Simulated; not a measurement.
{"formula": "LiMnTeO6", "space_group": "P312", "property": "magnetocrystalline anisotropy and orbital moments", "method": {"name": "r²SCAN with spin–orbit coupling, by second variation with a local stand-in for r²SCAN's exchange–correlation kernel in the spins' response", "program": "dft", "known_error": "On 20 ferromagnetic metals in our tests, given their measured structures and orders, it had the measured easy direction for 15 and the anisotropy constant within a factor of two for 10, but another order can reverse its sign."}, "notes": ["The finest k-mesh has 4,096 points, with 65 empty bands and a smearing of 0.1 eV.", "The remaining notes are on the crystal's structure and ground state.", "Without a U, r²SCAN can turn an insulating oxide or halide with moments into a metal.", "r²SCAN can give a metal moments that are too large, or that the real one lacks, and can choose the wrong order."], "structure": {"cell": {"a": 4.994, "c": 4.518}, "sites": [["Li", "1a", 0, 0, 0], ["Mn", "1d", "1/3", "2/3", 0.5], ["Te", "1f", "2/3", "1/3", 0.5], ["O", "6l", 0.0079, 0.3667, 0.7292]], "relaxed_in": "r²SCAN", "starting_structure": "a calculated one from the Open Quantum Materials Database"}, "values": {"anisotropy_constant_MJ_per_m3": null}, "ground_state": {"method": "r²SCAN", "program": "dft", "energy_above_hull_meV_per_atom": 135, "magnetic_order": "ferromagnetic"}, "notes_on_the_results": {"notes": ["None of the figures below is given as a value, since it is an oxide or a halide that comes out as a metal, which is often false and then spoils the anisotropy.", "Spin–orbit coupling is added to the collinear state by second variation. In r²SCAN the spin moments within atomic spheres are Mn 2.26, O −0.10 μB. The net spin moment gives μ₀M = 0.24 T.", "The easiest direction comes out as c. Spins along [110] cost 0.0144 meV per magnetic atom more, and along [1 −1 0], the hardest, 0.0147. The barrier between the first two is K = 0.0236 MJ/m³, to within about 0.0183 from the k-points and their smearing.", "Orbital moments within atomic spheres, in second variation, with the spins along c and then along [110], and positive where parallel to the atom's spin: Mn −0.016 and −0.018 μB.", "The remaining notes are on the crystal's structure and ground state.", "The crystal's relaxation began in space group C2 with 9 atoms in the primitive cell, and ended within 0.03 Å of the higher symmetry of space group P312."]}, "run_times": {"this_property": ["r²SCAN single point with force-theorem magnetic anisotropy, 2 runs (9 atoms, 8×8×8 k-mesh, spin-polarised): 2.2 min and 5.4 min (16×16×16 k-mesh for the non-self-consistent bands) on 16 vCPUs (Intel Xeon).", "pymatgen, Ewald sums of magnetic dipoles: 1 s on 4 vCPUs (AMD EPYC).", "Together these used 2.0 vCPU-hours."]}}